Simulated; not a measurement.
{"formula": "Ba2Mg12Al7", "space_group": "P-3", "property": "orbital make-up of the electronic states", "method": {"name": "r²SCAN, with Löwdin's projections of the states", "program": "our DFT code", "known_error": "In our tests on 61 crystals, our DFT code and VASP agreed within 0.05 eV on a centre and 1 point on a share nine times in ten, but another choice of orbitals often changes a share by 10 to 60% of itself, and typically moves a centre by 0.1 eV, or by 0.3 for an early metal's d and 0.7 for a metal's p."}, "notes": ["Our DFT code projects the states on free atoms' orbitals, made orthogonal by Löwdin's method, and our own script averages over energy, so counts and shares are approximate.", "A shell's centre is the mean energy of the middle 80% of its filled states, over all its element's atoms, and its marks are the means around their 10% and 90% points. Its count includes its share of the bonds, so a formally empty shell has one too.", "Energies are from the Fermi level, and states are counted down to −17 eV. A shell may have gaps between its marks, so its centre is a mean and needn't be a level. Weight in a distant band can pull a mark far out, and the centre too.", "Densities of states are of both spins, and are converged to about 5%, except beside narrow peaks and in dips. Those at the Fermi level are averaged over about 0.1 eV, so beside a steep edge they take in its tail.", "The rest of the states lies in shells that aren't named, such as most elements' outer s, or in no orbital, as between the atoms. Most metals' empty p shells aren't projected on, so their neighbours' counts and shares take in part of that weight.", "The empty d shell of Ba is projected on for the shares, and not for the counts.", "The d shell of Ba is wide enough to take in part of the neighbours' states, so its weight at the Fermi level can be too high.", "These states are calculated without spin–orbit coupling, which would split Ba 5p."], "values": {"filled_shells": {"Ba 5p": {"electrons_per_atom": 6.0, "centre_eV": -13.65, "lower_mark_eV": -13.7, "upper_mark_eV": -13.5}, "Al 3p": {"electrons_per_atom": 3.5, "centre_eV": -1.76, "lower_mark_eV": -4.0, "upper_mark_eV": -0.3}}, "states_at_the_fermi_level_per_eV_per_atom": 0.46, "mean_states_per_eV_per_atom_in_ranges_from_the_fermi_level": {"−1.5 to 0 eV": 0.5, "−0.3 to 0 eV": 0.5, "0 to 0.3 eV": 0.42, "0 to 1.5 eV": 0.36}, "shares_at_the_fermi_level_percent": {"Al 3p": 66, "Ba 5d": 12, "the rest": 22}, "states_at_the_fermi_level_per_eV_per_atom_of_its_element": {"Ba 5d": 0.57, "Al 3p": 0.92}}, "structure": {"cell": {"a": 11.456, "c": 4.58}, "sites": [["Ba", "2d", "1/3", "2/3", 0.2464], ["Mg", "6g", 0.0481, 0.4289, 0.7487], ["Mg", "6g", 0.1193, 0.2645, 0.2535], ["Al", "1a", 0, 0, 0], ["Al", "6g", 0.1168, 0.7089, 0.7493]], "relaxed_in": "r²SCAN", "starting_structure": "a calculated one from the Alexandria database"}, "ground_state": {"method": "r²SCAN", "program": "our DFT code", "energy_above_hull_meV_per_atom": 99, "magnetic_order": "none"}, "notes_on_the_results": {"notes": ["Within 1.5 eV of the Fermi level the density of states, per eV and atom and averaged over about 0.1 eV, is highest (0.58) at −1.15 eV. It stays above half of that from −2.98 to +0.58 eV, which reaches beyond those 1.5 eV. Within 1.5 eV of the Fermi level it is lowest (0.24) at +0.70 eV."]}, "run_times": {"this_property": ["Our DFT code, r²SCAN single point with density of states, 2 runs (21 atoms, 128 k-points, 686-point k-mesh for the density of states): 34 s to 1.7 min each on 16 vCPUs.", "Of these, the runs added for the analysis of the shells (methods run: r²SCAN) used 27 vCPU-minutes.", "Of these, the runs added for the analysis of the Fermi level (methods run: r²SCAN) used 9.1 vCPU-minutes.", "A calculation may also rest on runs that weren't added for it."]}}